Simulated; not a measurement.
{"guest": "Ag", "face": "Mo(321)", "about": "Ag in place of Mo, from the face inwards. That bears on whether it gathers at the face of a growing film of Mo, or is buried in it. The face was cut from the crystal with a = 3.15 Å. It has narrow (110) terraces, between close-packed steps.", "method": "Plane-wave PAW DFT in VASP 6.6.1, with its usual datasets at 450 eV. rev-vdW-DF2 made the structures, from the proposals of the learned potential PET-MAD. RPBE, BEEF-vdW and r²SCAN+rVV10 are single points on those, with all lengths scaled to each one's own lattice. The face is an ideal one, in a small cell with no other defect, and energies are electronic unless they say otherwise. The slab is Mo39, 9.9 Å thick with its lowest 12 atoms held, in a cell of 0.56 nm² by 23.6 Å. Its k-mesh is 3×3 for structures and 4×5 shifted for energies, which are extrapolated from a Gaussian smearing of 0.2 eV, and have a dipole correction. The slab's runs have no spin, and each state was tested for a magnet from one start in rev-vdW-DF2. Against rev-vdW-DF2's, lengths are +0.9% in RPBE, +0.6% in BEEF-vdW, +0.0% in r²SCAN+rVV10. The guest is counted from solid Ag, and the atom that it replaces from solid Mo.", "search": "One Mo atom was replaced in each of 4 of its planes. At each site, PET-MAD relaxed 32 starts up to 1.5 Å off the site, and DFT the lowest one or two that stayed within 2.4 Å of it and left the other atoms on theirs. Any structure in which whole planes of the film had slid was set aside, even if lower, since these values are for the unfaulted film. The guest may be lower between the atoms, on top of the face, or where a neighbour has filled the site, none of which is sought here, and nor is any barrier.", "known_errors": ["Our check against measurements, mostly quoted ones, had only lone atoms in pure metals, with no halogen and only two on a lattice site. It added the interstitials' zero-point energies. For the deepest H's energy against the enthalpy of solution in the bulk, in 14 cases (H), rev-vdW-DF2 was off by a mean 0.11 eV (24% of their mean size), and by 21% in the changes between them, which met our mark. The first figure is 42% in RPBE, 52% in BEEF-vdW and 23% in r²SCAN+rVV10. For the face's state against the deepest, beside the enthalpy of segregation, in 15 cases (C, S, Si and H), rev-vdW-DF2 was off by a mean 0.29 eV (23% of their mean size), and by 56% in the changes between them, which missed our mark. The first figure is 25% in RPBE, 25% in BEEF-vdW and 30% in r²SCAN+rVV10. Those on a lattice site were off by 0.70 eV (50%) and 0.75 eV (79%), against measurements that we had marked beforehand as weak.", "In random samples, the differences between a case's states and tops moved by a mean 0.01 eV (1% of their mean size) and at most 0.10 eV, in 174 cases, with two more k-points each way in rev-vdW-DF2. Lone atoms' formation energies then moved by a mean 0.01 eV (1% of their mean size) and at most 0.14 eV, in 171 cases. The Bader charges' grid wasn't tested.", "Our DFT code, a second code with its own datasets, differed on the energies between states and tops by a mean 0.02 eV (1% of their mean size) and at most 0.14 eV, in 122 cases, and in r²SCAN+rVV10 by a mean 0.02 eV (1% of their mean size) and at most 0.15 eV, in 122 cases. It didn't repeat the formation energies.", "On lattice sites, a larger slab moved those differences in rev-vdW-DF2 by a mean 0.11 eV (13% of their mean size) and at most 0.53 eV, in 18 cases, and the formation energies by a mean 0.09 eV (5% of their mean size) and at most 0.59 eV, in 20 cases.", "Between the atoms, a larger slab moved those differences in rev-vdW-DF2 by a mean 0.08 eV (4% of their mean size) and at most 0.37 eV, in 9 cases, and the formation energies by a mean 0.05 eV (4% of their mean size) and at most 0.20 eV, in 9 cases.", "With three times the starts, on the same potential, 1 of 119 states and 1 of 15 tops were new or over 0.05 eV lower."], "sites": [{"site_under_the_outermost_atoms_Å": 0.0, "the_guest_lies": "in the site", "formation_energy_eV": {"rev-vdW-DF2": -0.22, "RPBE": -0.23, "BEEF-vdW": -0.24, "r²SCAN+rVV10": -0.13, "range": "0.11 eV, 54% of their mean size", "signs": "agree"}, "energy_over_that_at_4.0_Å_eV": {"rev-vdW-DF2": -2.04, "RPBE": -2.15, "BEEF-vdW": -2.22, "r²SCAN+rVV10": -2.11, "range": "0.18 eV, 8% of their mean size", "signs": "agree"}, "in_rev-vdW-DF2": {"move_off_the_site_Å": 0.35, "height_over_the_clean_face's_outermost_atoms_Å": 0.33, "nearest_neighbours_Å": {"Mo": [2.81, 2.84, 2.88, 2.9, 2.92, 3.13, 3.17, 3.31]}, "bader_charge_e": -0.47, "largest_move_of_a_film_atom_Å": 0.15, "it_and_its_neighbours_Å": "Ag 0.00 0.00 0.33; Mo -2.79 -0.02 0.01; Mo -0.79 -0.52 -2.35; Mo 1.03 1.97 -1.50; Mo 1.00 -2.49 -0.78; Mo 2.90 -0.07 -0.01; Mo -1.73 1.89 -1.47; Mo -1.74 -2.41 -0.75; Mo 1.92 -0.49 -2.31"}}, {"site_under_the_outermost_atoms_Å": 0.7, "the_guest_lies": "in the site", "formation_energy_eV": {"rev-vdW-DF2": 0.4, "RPBE": 0.42, "BEEF-vdW": 0.42, "r²SCAN+rVV10": 0.56, "range": "0.16 eV, 36% of their mean size", "signs": "agree"}, "energy_over_that_at_4.0_Å_eV": {"rev-vdW-DF2": -1.42, "RPBE": -1.5, "BEEF-vdW": -1.55, "r²SCAN+rVV10": -1.42, "range": "0.13 eV, 9% of their mean size", "signs": "agree"}, "in_rev-vdW-DF2": {"move_off_the_site_Å": 0.46, "height_over_the_clean_face's_outermost_atoms_Å": -0.3, "nearest_neighbours_Å": {"Mo": [2.81, 2.81, 2.84, 2.86, 2.97, 3.07, 3.08, 3.14, 3.35]}, "bader_charge_e": -0.45, "largest_move_of_a_film_atom_Å": 0.16, "it_and_its_neighbours_Å": "Ag 0.00 0.00 -0.30; Mo 1.02 -2.32 -1.51; Mo -2.77 0.18 -0.75; Mo -0.89 2.69 -0.01; Mo 2.82 0.11 -0.76; Mo -0.78 -0.35 -3.15; Mo 1.02 2.08 -2.32; Mo -1.74 -2.26 -1.45; Mo 1.89 2.49 -0.04; Mo -1.68 2.06 -2.33"}}, {"site_under_the_outermost_atoms_Å": 2.3, "the_guest_lies": "in the site", "formation_energy_eV": {"rev-vdW-DF2": 2.12, "RPBE": 2.23, "BEEF-vdW": 2.26, "r²SCAN+rVV10": 2.31, "range": "0.19 eV, 9% of their mean size", "signs": "agree"}, "energy_over_that_at_4.0_Å_eV": {"rev-vdW-DF2": 0.31, "RPBE": 0.31, "BEEF-vdW": 0.28, "r²SCAN+rVV10": 0.32, "range": "0.04 eV, 13% of their mean size", "signs": "agree"}, "in_rev-vdW-DF2": {"move_off_the_site_Å": 0.05, "height_over_the_clean_face's_outermost_atoms_Å": -2.36, "nearest_neighbours_Å": {"Mo": [2.76, 2.76, 2.77, 2.77, 2.77, 2.79, 2.79, 2.83, 2.99, 3.03, 3.08, 3.09, 3.1, 3.11]}, "bader_charge_e": -0.51, "largest_move_of_a_film_atom_Å": 0.28, "it_and_its_neighbours_Å": "Ag 0.00 0.00 -2.36; Mo 0.93 1.98 -4.04; Mo -0.95 -0.51 -4.91; Mo -2.77 -0.02 -2.30; Mo 0.93 -2.48 -3.16; Mo 2.77 -0.02 -2.34; Mo -0.98 2.44 -1.42; Mo 1.06 0.51 0.17; Mo -1.06 -2.02 -0.70; Mo 1.70 -1.87 -0.77; Mo -1.88 0.44 -0.03; Mo -1.81 1.91 -3.98; Mo 1.78 2.35 -1.44; Mo 1.79 -0.50 -4.84; Mo -1.80 -2.41 -3.13"}}, {"site_under_the_outermost_atoms_Å": 4.0, "the_guest_lies": "in the site", "formation_energy_eV": {"rev-vdW-DF2": 1.82, "RPBE": 1.92, "BEEF-vdW": 1.98, "r²SCAN+rVV10": 1.98, "range": "0.16 eV, 8% of their mean size", "signs": "agree"}, "in_rev-vdW-DF2": {"move_off_the_site_Å": 0.02, "height_over_the_clean_face's_outermost_atoms_Å": -3.98, "nearest_neighbours_Å": {"Mo": [2.77, 2.78, 2.78, 2.79, 2.79, 2.79, 2.81, 2.84, 3.09, 3.09, 3.15, 3.15, 3.15, 3.15]}, "bader_charge_e": -0.58, "largest_move_of_a_film_atom_Å": 0.1, "it_and_its_neighbours_Å": "Ag 0.00 0.00 -3.98; Mo 2.77 0.00 -4.00; Mo 0.89 1.98 -5.72; Mo 0.88 -2.48 -4.88; Mo -0.95 2.48 -3.12; Mo -0.96 -2.00 -2.29; Mo -2.79 0.00 -3.99; Mo 0.90 0.52 -1.37; Mo -0.97 -0.51 -6.60; Mo 1.78 -1.91 -2.34; Mo 1.78 2.39 -3.15; Mo -1.85 1.90 -5.68; Mo -1.84 -2.41 -4.83; Mo 1.76 -0.49 -6.55; Mo -1.86 0.47 -1.48"}}], "run_times": ["rev-vdW-DF2 single points on a crystal at several volumes in VASP, 2 runs (1 atoms): 347 to 353 s each on 16 vCPUs (AMD EPYC).", "RPBE single points on a crystal at several volumes in VASP, 2 runs (1 atoms): 25 to 27 s each on 16 vCPUs (AMD EPYC).", "BEEF-vdW single points on a crystal at several volumes in VASP, 2 runs (1 atoms): 414 to 420 s each on 16 vCPUs (AMD EPYC).", "r²SCAN+rVV10 single points on a crystal at several volumes in VASP, 2 runs (1 atoms): 94 to 118 s each on 16 vCPUs (AMD EPYC).", "a search with the learned potential PET-MAD, 5 runs (39 atoms): 33 to 69 s each on 16 vCPUs (AMD EPYC).", "rev-vdW-DF2 relaxation of a slab in VASP, with the learned potential PET-MAD choosing the steps, 6 runs (39 atoms): 684 to 851 s each on 16 vCPUs (AMD EPYC, Intel Xeon).", "rev-vdW-DF2 single point on a slab in VASP, with Bader's charges by critic2, 5 runs (39 atoms): 374 to 759 s each on 16 vCPUs (AMD EPYC, Intel Xeon).", "RPBE, BEEF-vdW and r²SCAN+rVV10 single points on a slab in VASP, 5 runs (39 atoms): 1,791 to 7,277 s each on 16 vCPUs (AMD EPYC, Intel Xeon).", "rev-vdW-DF2 test for spin in VASP, 5 runs (39 atoms): 924 to 6,350 s each on 16 vCPUs (AMD EPYC)."]}